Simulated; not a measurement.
{"formula": "NiS", "space_group": "P4_2/mnm", "property": "optical response and colour of a metal", "method": {"name": "r²SCAN", "program": "dft", "known_error": "In our tests on 21 metals, its reflectance near 633 nm missed the measured one by 4 percentage points in the median, but by 19 to 28 in copper, TiN and AuAl₂, and in an earlier test by 38 in VN."}, "notes": ["The spectrum is that of independent particles, without local fields or spin–orbit coupling. The free electrons' damping isn't calculated, but taken as 0.1 eV. The transitions between bands are smeared by 0.1 eV, and their lifetimes, which would smooth peaks and dips, are left out.", "A reflectance is a flat surface's at normal incidence, and the colour is that of its mirror reflection in daylight. They and ε are means over polarisations. The film is free-standing and has that mean ε, and the sunlight is AM1.5G. The sphere is far smaller than the wavelength, and a value for a range is a mean over photon energy.", "The lowest plasmon is taken as the first energy at which ε₁ rises through zero with an ε₂ under 2, or under 5 if that zero is sharp. The strongest peak of energy loss can lie far higher."], "values": {"unscreened_plasma_energy_of_free_electrons_eV": 4.14, "least_unscreened_plasma_energy_over_polarisations_eV": 3.38, "polarisation_of_plasmon_and_onset": "along c", "lowest_plasmon_eV": 3.71, "interband_onset_eV": null, "width_of_clear_window_above_plasmon_eV": 0.0, "reflectance_percent": {"450 nm": 58, "550 nm": 68, "633 nm": 70, "650 nm": 70}, "permittivity_at_633_nm": {"ε1": -13, "ε2": 14}, "interband_ε2": {"0.5 eV": 29, "0.75 eV": 35, "1 eV": 32, "1.25 eV": 34, "1.5 eV": 27, "2 eV": 12, "3 eV": 4.8, "5 eV": 3.9}, "plasmonic_quality_−ε1/ε2_at_633_nm": 0.95, "colour_CIELAB": {"L*": 86, "a*": 0, "b*": 8, "C*": 8}, "sunlight_absorbed_by_an_opaque_piece_percent": 34, "daylight_through_a_10_nm_film_percent": 37, "width_of_hyperbolic_range_eV": 0.0, "absorption_of_a_small_sphere_in_water_um2_per_um3": {"400 to 700 nm": 33, "700 to 1350 nm": 4.6}, "mean_interband_ε2_from_800_to_2500_nm": 32}, "structure": {"cell": {"a": 6.102, "c": 3.434}, "sites": [["Ni", "4f", 0.1424, 0.1424, 0], ["S", "4g", 0.2062, 0.7938, 0]], "relaxed_in": "r²SCAN", "starting_structure": "a calculated one from the Alexandria database"}, "ground_state": {"method": "r²SCAN", "program": "dft", "energy_above_hull_meV_per_atom": 26, "magnetic_order": "none"}, "notes_on_the_results": {"notes": ["The free electrons' plasma energy is 4.14 eV (3.4 across c and 5.3 along c). The plasmon is given for light polarised along c, where the crystal conducts best. With the transitions between bands, the lowest plasmon lies at 3.71 eV, where that polarisation's ε₁ rises through zero and ε₂, with the free electrons' part, is 1.3. By axis, the lowest plasmons are: 3.95 eV (a zero at 0.94 eV is too damped) across c and 3.71 eV along c.", "Up to 8 eV, the mean ε₂ of the transitions between bands has a local peak of 4.5 at 7.1 eV. For light polarised along c, the ε₂ of the transitions between bands is already over 1 at 0.3 eV, the lowest energy that is looked at, so no onset is given. It is over 1 at the plasmon, so no clear window, in which it would stay under 1, opens there.", "At 633 nm, depending on the polarisation, it reflects 73% across c and 66% along c, a contrast of 6 points by the unrounded values.", "Between 0.5 and 5 eV, a small sphere of it in water absorbs with its most prominent peak at 3.31 eV, where its cross-section for each volume is 106 μm² per μm³ and ε is −2.5 + 2.1i for the polarisation that absorbs most. The sphere's plasmon needs ε₁ near −3.5 and a small ε₂.", "From 0.95 eV to 1.30 eV, ε₁ is negative for one polarisation and positive for another, and that is the widest of several such stretches. But to count as hyperbolic it has to be larger in size than ε₂ in both, and no such range is 0.05 eV wide. Within that stretch it comes nearest at 1.12 eV, where ε is 7.2 + 34i across c and −22 + 32i along c.", "The remaining notes are on the crystal's structure and ground state.", "The crystal lies 26 meV per atom above another structure of this formula, a measured one (COD 9009240) in space group P6_3/mmc."]}, "run_times": {"this_property": ["r²SCAN single point with independent-particle optics (8 atoms, 448 k-points, 112-point k-mesh for the optics, 109 bands, k·p interpolation between the k-points): 65 s on 4 vCPUs (Intel Xeon)."]}}